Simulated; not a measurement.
{"formula": "LaAcCr2O8", "space_group": "I-4m2", "property": "electric field gradients and quadrupole couplings", "method": {"name": "r²SCAN+U (U = 1 eV on Cr)", "program": "dft", "known_error": "In our tests on 74 crystals, none a known magnet or with a U, 83 quadrupole couplings lay typically 10% from the measured ones, but small ones can be far off, and in four salts with nearly degenerate d orbitals Fe's Mössbauer splittings were mostly 1.6 to 3 times too large."}, "notes": ["The gradients are for atoms at rest. Vzz is the tensor's principal value of largest size. A coupling is the size of eQVzz/h, for the isotope's tabulated quadrupole moment Q (Stone, IAEA, INDC(NDS)-0833, 2021). A site's number counts its element's sites in the structure's order.", "We haven't compared a gradient at Ac with measurement, so the known error doesn't cover it.", "The gradients are those of the magnetic state, whose order, uneven filling of the orbitals or slight distortion can give a site a gradient or an asymmetry that the structure's symmetry forbids. Where it makes a site's atoms differ, the largest is given. An NQR line leaves out the hyperfine field of that order, which would split it.", "The values leave out spin–orbit coupling.", "The remaining notes are on the crystal's structure and ground state.", "r²SCAN+U can choose the wrong magnetic order, or give one to a crystal that really has none."], "caution": "The crystal's structure or ground state is in some doubt; see the notes after the results.", "structure": {"cell": {"a": 7.527, "c": 6.588}, "sites": [["La", "2a", 0, 0, 0], ["Cr", "2b", 0, 0, 0.5], ["Cr", "2c", 0, 0.5, 0.25], ["Ac", "2d", 0, 0.5, 0.75], ["O", "8i", 0.1706, 0, 0.3311], ["O", "8i", 0.325, 0, 0.9134]], "relaxed_in": "r²SCAN+U (U = 1 eV on Cr)", "starting_structure": "a calculated one from the Alexandria database"}, "values": {"sites": {"La": {"Vzz_1e21_V_per_m2": -2.24, "asymmetry": 0.0, "Vzz_axis": "along c", "isotope": "139La", "quadrupole_coupling_size_MHz": 11.2, "highest_NQR_line_MHz": 2.39}, "Cr1": {"Vzz_1e21_V_per_m2": 4.71, "asymmetry": 0.0, "isotope": "53Cr", "quadrupole_coupling_size_MHz": 17.1, "highest_NQR_line_MHz": 8.54}, "Cr2": {"Vzz_1e21_V_per_m2": 6.5, "asymmetry": 0.0, "isotope": "53Cr", "quadrupole_coupling_size_MHz": 23.6, "highest_NQR_line_MHz": 11.8}, "Ac": {"Vzz_1e21_V_per_m2": -1.03, "asymmetry": 0.0}, "O1": {"Vzz_1e21_V_per_m2": -4.97, "asymmetry": 0.75, "isotope": "17O", "quadrupole_coupling_size_MHz": 3.07, "highest_NQR_line_MHz": 0.848}, "O2": {"Vzz_1e21_V_per_m2": -4.91, "asymmetry": 0.76, "isotope": "17O", "quadrupole_coupling_size_MHz": 3.04, "highest_NQR_line_MHz": 0.836}}}, "ground_state": {"method": "r²SCAN+U", "program": "dft", "energy_above_hull_meV_per_atom": 24, "magnetic_order": "ferrimagnetic"}, "notes_on_the_results": {"notes": ["The remaining notes are on the crystal's structure and ground state.", "Its opposed Cr moments are equal, as in an antiferromagnet, and it counts as ferrimagnetic only because no symmetry relates their sites.", "The electrons with a U may settle in several states, and this is the lowest that a search found in this cell.", "In our tests on oxides of tetravalent or pentavalent Cr, so narrow a gap in r²SCAN with a U was typically a quarter of HSE06's. So it may be several times too narrow, though the only one that we could set against measurement was too wide."]}, "run_times": {"this_property": ["r²SCAN+U single point with electric field gradients (12 atoms, 6×6×6 k-mesh, spin-polarised): 70 s on 4 vCPUs (Intel Xeon)."]}}